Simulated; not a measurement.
{"formula": "LaNiO2", "space_group": "P4/mmm", "property": "relaxed structure and ground state", "method": {"name": "PBE+U (U = 6.2 eV on Ni)", "program": "dft", "in_general": "The crystal is relaxed with density functional theory in a plane-wave PAW code, using PBE+U, with spin. That is PBE, a GGA functional, with Dudarev's U of 2.4 eV on V, 2.8 eV on Cr, 3.9 eV on Mn, 3.5 eV on Fe, 3.32 eV on Co, 6.2 eV on Ni, 4.38 eV on Mo and 6.2 eV on W. DFT starts from a learned potential's guess (PET-MAD or PET-OMat) where that lies near the starting structure, and from the starting structure too where the guess goes far. A few collinear magnetic orders are tried wherever a moment survives, and the relaxation keeps the starting symmetry unless such an order, or an order of the orbitals, lowers it. All this is at 0 K, for perfectly ordered crystals, without zero-point energy, spin–orbit coupling or long-range dispersion forces. Each U acts on the metal's d orbitals, made orthogonal to its neighbours' orbitals. The values are those that Wang et al. use (2021, Sci. Rep. 11, 15496), but we refitted V's, Cr's and Fe's to measured enthalpies, since theirs act on other orbitals and are too strong on these. With a U the d electrons can settle in several states. So where a magnetic ion's electrons have a choice of orbitals, or a magnet has little or no gap, the DFT code searches for the lowest state within the cell. Where its orbitals have less symmetry than the crystal, the atoms are free to follow.", "caveats": ["The reference energies of O₂, F₂, Cl₂ and each metal with a U, and most values of U, were fitted to measured formation enthalpies, which may have included this crystal's."]}, "caution": "Some of these results are doubtful; see the notes after them.", "structure": {"cell": {"a": 4.056, "c": 3.32}, "sites": [["La", "1a", 0, 0, 0], ["Ni", "1d", 0.5, 0.5, 0.5], ["O", "2e", 0, 0.5, 0.5]], "relaxed_in": "PBE+U (U = 6.2 eV on Ni)", "starting_structure": "a calculated one from the Materials Project", "before_relaxation": {"space_group": "P4/mmm", "cell": {"a": 4.002, "c": 3.339}, "sites": [["La", "1a", 0, 0, 0], ["Ni", "1d", 0.5, 0.5, 0.5], ["O", "2e", 0, 0.5, 0.5]]}}, "values": {"volume_Å3_per_atom": 13.66, "density_g_per_cm3": 6.98, "formation_energy_eV_per_atom": -2.387, "band_gap_eV": 0.46, "least_direct_gap_eV": 0.53, "magnetic_order": "antiferromagnetic", "net_spin_moment_μB_per_formula_unit": 0.0, "largest_atomic_spin_moment_μB": 0.95}, "notes_on_the_results": {"notes": ["Relaxed LaNiO₂: space group P4/mmm, 4 atoms in the primitive cell, 13.66 Å³ per atom, 6.98 g/cm³", "Neighbours: La has 8 O at 2.62 Å, 8 Ni at 3.31 Å and 2 La at 3.32 Å [LaO₈ cube]. Ni has 4 O at 2.03 Å [NiO₄ square]. O has 2 Ni at 2.03 Å (180° apart) and 4 La at 2.62 Å. The shortest Ni–Ni distance is 3.32 Å.", "Formation energy: −2.387 eV per atom, from double hcp La (space group P6_3/mmc), Ni's fitted energy and O₂'s fitted energy.", "Magnetism: antiferromagnetic, with no net moment. Spins are opposed in all of the Ni–Ni pairs at 3.32 Å and in all at 4.06 Å. The spins form alternating (111) layers, 2.2 Å apart. The pairs that O bridges at over 140° are Ni–O–Ni at 4.06 Å (180°), all opposed. The moments within atomic spheres, whose radii are about 0.4 of each atom's shortest bond and so grow with it, are Ni ±0.95 μB.", "This is the lowest state found from ten collinear starts. On the structure relaxed from parallel spins, rougher runs with fewer k-points give the states these energies in meV per Ni, by the share of Ni–Ni pairs that are opposed: this order (all at 3.33 Å and all at 4.05 Å), −13.1; half at 3.33 Å and all at 4.05 Å, −11.3; none at 3.33 Å and all at 4.05 Å, −10.0; all at 3.33 Å and half at 4.05 Å, −3.9; parallel, 0. With each relaxed and with the full k-points, this state lies 14.8 meV per Ni below parallel spins. In the rougher runs, another order has nearly this one's energy, and a gap in PBE+U that is about 0.5 eV wider. The list leaves out further states, from +0.3 up. In the list, the states at −3.9 and 0 are metals.", "Occupations of the d shells' natural orbitals, out of 1 for each spin, with U = 6.2 eV on Ni: Ni, majority 0.99 × 2, 0.98 × 2, 0.93 and minority 0.98, 0.97 × 2, 0.86, 0.11.", "These electrons may settle in several states, and this is the lowest that a search found in this cell.", "Band gap (PBE+U): 0.46 eV, indirect. The least direct gap is 0.53 eV. That is in the zone of the magnetic cell, which is twice as large as the crystal's primitive cell and folds its bands."]}, "run_times": {"this_calculation": ["PBE+U single point, 20 runs: from 3 s (4 atoms, 300 k-points, spin-polarised, light settings) to 12 s (8 atoms, 192 k-points, spin-polarised, light settings) on 4 vCPUs, summing to 2.0 min.", "PBE+U single point (8 atoms, 2,000 k-points, spin-polarised): 7 s on 16 vCPUs (AMD EPYC).", "PBE+U search for the lowest filling of the orbitals, 3 runs (spin-polarised, light settings): from 3 s (8 atoms, 3×3×3 k-mesh) to 10 s (4 atoms, 54 k-points) on 4 vCPUs (Intel Xeon), summing to 18 s.", "PBE+U relaxation, 2 runs (spin-polarised): 9 s (4 atoms, 686 k-points, 6 steps) and 22 s (8 atoms, 192 k-points, 4 steps) on 4 vCPUs.", "PBE+U relaxation, 2 runs (4 atoms, spin-polarised): 16 s (3,744 k-points, 4 steps) and 28 s (4,000 k-points, 5 steps) on 16 vCPUs (Intel Xeon).", "PBE+U single point with band energies, 2 runs (8 atoms, 2,000 k-points, spin-polarised): 19 s (bands at 8 k-points) and 35 s (bands at 107 k-points) on 16 vCPUs.", "Together these used 39 vCPU-minutes."]}}